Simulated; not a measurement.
{"formula": "CaCuGe", "space_group": "Pnma", "property": "relaxed structure and formation energy", "method": {"name": "r²SCAN", "program": "dft", "known_error": "On alloys and other crystals with few anions or none in our tests, it missed measured formation enthalpies by 0.05 eV per atom and volumes by 1.5% on average. Its competing phases and elements may have used any of our builds. Put on one zero, their energies agreed within 0.13 meV per atom in nine of ten, but about one magnetic run in fifty ended in another state."}, "notes": ["A learned potential took the relaxation's first steps, and DFT finished it. No distortion of lower symmetry was looked for, except any that an order of spins or orbitals brings, so the crystal may be unstable against one.", "The hull is built from a list of measured and predicted phases of these elements, in the same method. Most of those were relaxed by a learned potential and then loosely by DFT, which in a few left the potential's cell as it was.", "In our tests the cohesive energies of 22 transition metals missed by 0.4 eV per atom on average, and a compound carries its elements' errors in proportion.", "The states at the Fermi level are averaged over about 0.1 eV.", "A label such as Ca1 counts that element's sites, in the structure's order.", "The formation energy is relative to fcc Ca, fcc Cu and diamond Ge."], "structure": {"cell": {"a": 21.262, "b": 4.333, "c": 7.425}, "sites": [["Ca", "4c", 0.0017, 0.25, 0.2146], ["Ca", "4c", 0.1662, 0.25, 0.2933], ["Ca", "4c", 0.3331, 0.25, 0.2065], ["Cu", "4c", 0.0973, 0.25, 0.9153], ["Cu", "4c", 0.2354, 0.25, 0.9135], ["Cu", "4c", 0.4368, 0.25, 0.9199], ["Ge", "4c", 0.0689, 0.25, 0.5919], ["Ge", "4c", 0.2698, 0.25, 0.5825], ["Ge", "4c", 0.3981, 0.25, 0.5852]], "relaxed_in": "r²SCAN", "before_relaxation": {"source": "a calculated one from the Materials Project", "space_group": "Pnma", "cell": {"a": 21.267, "b": 4.338, "c": 7.422}, "sites": [["Ca", "4c", 0.0016, 0.25, 0.2142], ["Ca", "4c", 0.1663, 0.25, 0.2926], ["Ca", "4c", 0.3331, 0.25, 0.2054], ["Cu", "4c", 0.0977, 0.25, 0.9157], ["Cu", "4c", 0.235, 0.25, 0.9113], ["Cu", "4c", 0.4372, 0.25, 0.9187], ["Ge", "4c", 0.069, 0.25, 0.5916], ["Ge", "4c", 0.2698, 0.25, 0.5815], ["Ge", "4c", 0.3981, 0.25, 0.5849]]}}, "values": {"formation_energy_eV_per_atom": -0.516, "energy_above_hull_meV_per_atom": 0, "cohesive_energy_eV_per_atom": 3.8, "band_gap_eV": 0.0, "states_at_fermi_level_per_eV_per_atom": 0.28, "unenhanced_sommerfeld_coefficient_mJ_per_K2_per_mol_of_atoms": 0.67, "density_g_per_cm3": 5.13, "volume_Å3_per_atom": 19.0, "magnetic_order": "none", "dimensions_of_bonding": 3, "is_polar": false, "nearest_neighbours_Å": {"Cu–Ge": 2.48, "Ca–Cu": 2.95, "Ca–Ge": 2.99}, "neighbours": {"Ca1 and Ca3": "6 Cu at 2.95 to 3.17 Å, 6 Ge at 3.00 to 3.21 Å and 2 Ca at 3.55 to 3.63 Å", "Ca2": "6 Ge at 2.99 to 3.08 Å, 6 Cu at 3.14 to 3.22 Å and 2 Ca at 3.55 and 3.61 Å", "Cu1": "3 Ge (1 at 2.48 and 2 at 2.51 Å), 1 Cu at 2.94 Å and 6 Ca (1 at 3.01, 2 at 3.05 and 3 at 3.17 Å)", "Cu2": "3 Ge (2 at 2.51 and 1 at 2.56 Å), 1 Cu at 2.94 Å and 6 Ca at 3.01 to 3.18 Å", "Cu3": "4 Ge (2 at 2.52, 1 at 2.62 and 1 at 2.81 Å) and 6 Ca at 2.95 to 3.22 Å", "Ge1": "4 Cu (1 at 2.48, 2 at 2.52 and 1 at 2.81 Å) and 6 Ca at 3.00 to 3.14 Å", "Ge2 and Ge3": "3 Cu at 2.51 to 2.62 Å, 1 Ge at 2.73 Å and 6 Ca at 2.99 to 3.21 Å"}, "lowest_mixture_of_other_formulas": [{"formula": "Ca3CuGe3", "space_group": "C2/m", "share_of_atoms": 0.778, "formation_energy_eV_per_atom": -0.66, "structure_is_from": "Alexandria"}, {"formula": "Cu", "share_of_atoms": 0.222}], "energy_above_that_mixture_meV_per_atom": -3}, "measured": ["Measured at an unlisted temperature, in space group Pna2_1: a = 21.360 Å, b = 7.540 Å and c = 4.350 Å (Zeitschrift für Naturforschung B 32, 985, 1977; COD 7221207). The relaxed volume is 2.4% smaller. The relaxed crystal is more symmetric than the measured one: its cell's shape differs by strains of up to 0.7%, and its atoms are displaced by up to 0.06 Å.", "Measured on CaCuGe (Pna21): volume 19.46 Å³/atom (diffraction)."], "notes_on_the_results": {"notes": ["Another structure of this formula, one built by analogy with a form of CaCuSn, in space group Imm2, lies 3 meV per atom above the crystal, which counts as a tie, and has nearly the same volume.", "The relaxed crystal is itself among the listed phases, one from the Materials Project, and the Materials Project or the COD lists a sample in its space group.", "No lower state came from starting with parallel or opposed spins."]}, "run_times": {"relaxation_and_ground_state": ["The learned potential PET-MAD, first guess at the structure, which DFT may not use (36 atoms): 11 s on 4 vCPUs (Intel Xeon).", "r²SCAN single point, 13 runs: from 15 s (36 atoms, 56 k-points, light settings) to 3.1 min (72 atoms, 28 k-points, spin-polarised, light settings) on 16 vCPUs, summing to 10 min.", "r²SCAN relaxation (36 atoms, 56 k-points, 6 steps): 67 s on 16 vCPUs (Intel Xeon).", "r²SCAN single point with band energies (36 atoms, 80 k-points, bands at 94 k-points): 62 s on 16 vCPUs (AMD EPYC).", "Together these used 3.4 vCPU-hours."]}}